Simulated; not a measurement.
{"formula": "YAl3N4", "space_group": "Cm", "property": "a dopant's or impurity's charge states, levels and formation energy", "of": {"defect": "Hf on Y's site"}, "series": ["Guests on Y's site in YAl3N4 (Cm)", "Hf on Y's site in different crystals"], "results": {"r²SCAN": {"method": {"name": "r²SCAN supercell at one k-point, searched from several starting structures in PBEsol, corrected for its size, and set against HSE06's band edges, with the energies of the states that are stable or nearly so from a larger supercell of 144 atoms", "program": "VASP 6.6.1 for the supercells and the alignment of the band edges, and our DFT code for the host's permittivities, gap in HSE06 and competing phases, with our own scripts for the search, the relaxations and the size correction", "known_error": "As it's run here, against 33 measured levels of 4d and 5d metals on a site (21 in Si or Ge), this method was 0.18 eV off on average, or 14% of the gap (35% at worst), and mostly too high, where guessing mid-gap is 26% off. Any that it didn't find in the gap (5) count as at its edge. That passed our mark. As it's run here, 16 levels of single donors were 0.12 eV from measured ones on average, or 39% of their mean depth. It gave no value for 4 more, which may be the harder ones. The tests of the method as it's run here weren't blind: the calculation, and our rules for which values count, were refined after results on those cases had been seen, though nothing was fitted to them. With earlier builds and no larger supercell, a blind test missed our pass mark on 20 donors, whose depths were 0.15 eV from measured ones on average (75% of the mean depth). Formation energies were checked only for 8 interstitial 3d metals in Si, and were 0.43 eV (16%) from measured ones on average, and mostly too low.", "formation_energies": "They are VASP's, all raised by 0.11 eV, which is our DFT code's difference from it on single points at a charge of +1, each with its own elements. That is because VASP's PAW files here are lighter."}, "values": {"host_band_gap_in_HSE06_eV": 3.71, "stable_charges": [1, 0], "further_charges_may_be_stable": true, "transition_levels": [{"charges": "+1/0", "above_valence_band_eV": null, "below_conduction_band_eV": null}], "formation_energy_with_fermi_level_at_valence_band_top_eV": {"+1": -3.29, "0": null, "-1": 4.83}, "formation_energy_with_fermi_level_in_mid_gap_eV": -1.44, "growth_for_these_energies": {"favours_the_defect": "most", "chemical_potentials_from_elements_at_0_K_eV": {"Hf": -1.27, "Y": -1.03}, "in_equilibrium_with": ["the phases into which the crystal would decompose, in its place", "solid YN from the Materials Project", "solid Y₅HfN₆ from Alexandria"]}, "unpaired_electrons": {"+1": 0, "0": 1}}, "bader_charges": {"method": "Bader's partition of r²SCAN's density in our DFT code, on VASP's structures and spins, in units of e. They are usually much smaller than formal charges.", "by_the_cell's_charge": {"+1": {"guest": 2.29, "atom_that_it_replaces": 1.93, "nearest_neighbours": [{"element": "N", "count": 4, "mean_charge": -2.19, "in_the_perfect_crystal": -2.27}]}}}, "second_code": {"method": "Our DFT code repeated the stable states in r²SCAN as single points on VASP's structures and spins, with its own PAW files and its own energies of the elements. It then searched each for a lower electronic state, with the spin free and the atoms held. The structures, the band edges, any change in a larger supercell and any hydrogen-like estimate are taken from the first calculation, so those aren't checked. For a localised carrier only the closed shell at its structure was repeated, since its energy is taken from that.", "formation_energy_from_the_elements_in_mid_gap": {"VASP_eV": -1.79, "dft_eV": -1.68, "difference_as_percent": 6.3}, "search_by_charge": {"+1": "It found no state more than 0.05 eV lower."}}}, "HSE06": {"method": {"name": "HSE06 supercell at one k-point, with the atoms relaxed from where r²SCAN left them after a search in PBEsol, and corrected for its size, with r²SCAN's changes of energy in a larger supercell of 144 atoms", "program": "Our DFT code, after the semilocal runs in VASP 6.6.1, with our own scripts for the search, the relaxations and the size correction", "known_error": "As it's run here, against 33 measured levels of 4d and 5d metals on a site (21 in Si or Ge), this method was 0.12 eV off on average, or 10% of the gap (32% at worst), and mostly too high, where guessing mid-gap is 26% off. Any that it didn't find in the gap (6) count as at its edge. That passed our mark. As it's run here, 19 levels of single donors were 0.10 eV from measured ones on average, or 32% of their mean depth. It gave no value for 1 more, which may be the harder ones. The tests of the method as it's run here weren't blind: the calculation, and our rules for which values count, were refined after results on those cases had been seen, though nothing was fitted to them. With an earlier build of VASP, no larger supercell and the atoms held, a blind test missed our pass mark on 20 donors, whose depths were 0.13 eV from measured ones on average (59% of the mean depth)."}, "values": {"host_band_gap_eV": 3.73, "stable_charges": [1, 0], "further_charges_may_be_stable": true, "transition_levels": [{"charges": "+1/0", "rests_on": "a hydrogen-like model with r²SCAN's band mass", "above_valence_band_eV": 3.69, "below_conduction_band_eV": 0.04, "kind": "shallow donor"}]}}, "DD-RSH-CAM": {"method": {"name": "DD-RSH-CAM supercell at one k-point, with the atoms relaxed from where r²SCAN left them after a search in PBEsol, and corrected for its size, with r²SCAN's changes of energy in a larger supercell of 144 atoms", "program": "Our DFT code, after the semilocal runs in VASP 6.6.1, with our own scripts for the search, the relaxations and the size correction", "known_error": "As it's run here, against 31 measured levels of 4d and 5d metals on a site (21 in Si or Ge), this method was 0.17 eV off on average, or 13% of the gap (32% at worst), and mostly too high, where guessing mid-gap is 25% off. Any that it didn't find in the gap (6) count as at its edge. That passed our mark. It gave no value for 2 more. As it's run here, 20 levels of single donors were 0.15 eV from measured ones on average, or 50% of their mean depth, and mostly too deep. The tests of the method as it's run here weren't blind: the calculation, and our rules for which values count, were refined after results on those cases had been seen, though nothing was fitted to them. With an earlier build of VASP, no larger supercell and the atoms held, a blind test missed our pass mark on 17 donors, whose depths were 0.19 eV from measured ones on average (79% of the mean depth)."}, "values": {"host_band_gap_eV": 4.26, "stable_charges": [1, 0], "further_charges_may_be_stable": true, "transition_levels": [{"charges": "+1/0", "above_valence_band_eV": 4.18, "below_conduction_band_eV": 0.08}]}}}, "agreement": "The functionals r²SCAN, HSE06 and DD-RSH-CAM agree that this defect can turn positive (a donor level), and that it is stable at a charge of +1 and 0. A level counts here however deep it is, and needn't dope the crystal. Further charges may be stable in each. The one level that can be compared is (+1/0): HSE06 and DD-RSH-CAM put it 99% and 98% of the way up their gaps, and differ by 1% of the gap. In HSE06 it is taken as shallow, with a hydrogen-like model's depth. Levels that aren't settled in r²SCAN are left out of this comparison, and may differ more. These results aren't independent: the hybrids start from r²SCAN's structures and spins, or from each other's, and try no other charge, and r²SCAN takes HSE06's band edges.", "formation_energy_from_the_elements_in_mid_gap": {"about": "The guest comes from its element at 0 K, and any atom that it replaces returns to its own, so no compound limits their chemical potentials. The Fermi level is in the middle of HSE06's gap, and each method has its own lowest charge there. The elements have r²SCAN's structures and magnetic orders in each method, but for weak moments and moves worth under 0.05 eV, and any change that r²SCAN found in a larger supercell is added in each. Unless it's noted otherwise, the r²SCAN and rev-vdW-DF2 values are VASP's, shifted by our DFT code's difference from it on single points in r²SCAN. The HSE06 value comes from the same code and supercells as its levels, with no dispersion forces. The rev-vdW-DF2 value comes from single points in VASP on r²SCAN's structures and spins, at each charge within 0.5 eV of the lowest in r²SCAN. HSE06's and rev-vdW-DF2's formation energies haven't been checked against measurements. HSE06's value rests on elemental Hf and Y, and a hybrid is poorly suited to a metal with partly filled d bands.", "r²SCAN": {"program": "VASP, shifted towards our DFT code", "charge": 1, "energy_eV": -1.68}, "HSE06": {"program": "our DFT code", "charge": 1, "energy_eV": -1.52, "by_charge_with_fermi_level_at_valence_band_top_eV": {"+1": -3.38}}, "rev-vdW-DF2": {"program": "VASP, shifted towards our DFT code", "charge": 1, "energy_eV": -1.4}, "agreement": {"on_the_sign": "they agree", "spread_eV": 0.28, "spread_as_percent_of_the_mean_size": 18}}, "explaining_quantities": {"about": "These are for the first supercell, and the charges that came out stable, except those whose energy is only an estimate. Each functional relaxes from the last one's structure, and stops once it's predicted to gain under 8 meV more (16 in r²SCAN, after its first step), so distances may be a few hundredths of an Å off its own minimum, or still the last one's. One k-point can split bonds that should be equal, by as much as 6% for a soft centre in a narrow gap, and so a splitting of that size doesn't show a real distortion. A guest's move off its site may be false too. Orbitals are Kohn–Sham ones at the supercell's one k-point, which misses the band edges, and count from that functional's own valence-band top with no correction for the cell's charge, so they aren't transition levels. The nearest atoms needn't all be bonded.", "host_band_edges_on_r²SCAN's_structure_with_the_mean_potentials_aligned": {"r²SCAN": {"valence_band_top_eV": 0.0, "conduction_band_bottom_eV": 2.99}, "HSE06": {"valence_band_top_eV": -0.67, "conduction_band_bottom_eV": 3.04}}, "host_static_permittivity_in_r²SCAN_principal_values": [9.7, 9.8, 11.6], "r²SCAN": {"moments_and_shares": "within VASP's atomic spheres", "nearest_atoms_of_the_replaced_atom_Å": {"N": [2.13, 2.13, 2.2, 2.21]}, "by_charge": {"+1": {"nearest_atoms_Å": {"N": [1.98, 1.98, 2.05, 2.05]}, "guest_off_its_site_Å": 0.01, "largest_move_of_a_host_atom_Å": 0.15, "the_cell's_moment_μB": 0, "highest_filled_orbital": {"eV": -0.11, "percent_on_the_guest": 0}, "lowest_empty_orbital": {"eV": 3.71, "percent_on_the_guest": 4}}, "0": {"is_settled": false, "nearest_atoms_Å": {"N": [2.03, 2.04, 2.05, 2.07]}, "guest_off_its_site_Å": 0.13, "largest_move_of_a_host_atom_Å": 0.19, "percent_of_the_trapped_carrier_on_the_guest": 30}}}, "HSE06": {"moments_and_shares": "Hirshfeld's and Voronoi's, in our DFT code", "nearest_atoms_of_the_replaced_atom_Å": {"N": [2.12, 2.12, 2.19, 2.21]}, "by_charge": {"+1": {"nearest_atoms_Å": {"N": [1.99, 1.99, 2.06, 2.06]}, "guest_off_its_site_Å": 0.01, "largest_move_of_a_host_atom_Å": 0.14, "the_cell's_moment_μB": 0, "highest_filled_orbital": {"eV": -0.1, "percent_on_the_guest": 0}, "lowest_empty_orbital": {"eV": 4.48, "percent_on_the_guest": 3}}}}, "DD-RSH-CAM": {"moments_and_shares": "Hirshfeld's and Voronoi's, in our DFT code", "nearest_atoms_of_the_replaced_atom_Å": {"N": [2.12, 2.12, 2.19, 2.21]}, "by_charge": {"+1": {"nearest_atoms_Å": {"N": [1.99, 1.99, 2.06, 2.06]}, "guest_off_its_site_Å": 0.01, "largest_move_of_a_host_atom_Å": 0.13, "the_cell's_moment_μB": 0, "highest_filled_orbital": {"eV": -0.11, "percent_on_the_guest": 0}, "lowest_empty_orbital": {"eV": 5.09, "percent_on_the_guest": 3}}, "0": {"nearest_atoms_Å": {"N": [2.04, 2.05, 2.06, 2.07]}, "guest_off_its_site_Å": 0.13, "largest_move_of_a_host_atom_Å": 0.18, "the_cell's_moment_μB": 1, "moment_on_the_guest_μB": 0.26, "highest_filled_orbital": {"eV": 3.4, "percent_on_the_guest": 21}, "lowest_empty_orbital": {"eV": 5.12, "percent_on_the_guest": 2}}}}}, "structure": {"host": {"relaxed_in": "r²SCAN", "relaxed_by": "our DFT code", "cell": {"a": 11.845, "b": 3.271, "c": 5.736, "beta": 118.34}, "sites": [["Y", "2a", 0, 0, 0], ["Al", "2a", 0.2359, 0, 0.8852], ["Al", "2a", 0.4979, 0, 0.4855], ["Al", "2a", 0.7508, 0, 0.414], ["N", "2a", 0.053, 0, 0.6809], ["N", "2a", 0.3036, 0, 0.2896], ["N", "2a", 0.5731, 0, 0.2669], ["N", "2a", 0.7878, 0, 0.784]], "starting_structure": "an ordered model of a disordered alloy, made by putting other elements into a structure from the Materials Project or the Crystallography Open Database and relaxing it with the learned potential PET-OMat"}, "defect_in_r²SCAN": {"supercell_vectors_Å": [[0.0, -9.812, 0.0], [9.133, 0.0, 5.029], [-8.634, -4.906, 5.067]], "the_16_nearest_atoms_from_the_guest_by_charge_Å": {"+1": [["N", 0.13, -1.51, 1.26], ["N", 0.13, 1.52, 1.26], ["N", 1.41, 0.0, -1.49], ["N", -1.8, 0.0, -1.0], ["Al", 3.11, 0.0, -0.54], ["N", 2.84, 0.0, 1.48], ["Al", 1.86, -1.61, 2.08], ["Al", -1.35, -1.61, 2.44], ["Al", 1.86, 1.62, 2.08], ["Al", -1.35, 1.62, 2.44], ["Al", -1.32, 0.0, -2.95], ["Y", 0.01, -3.27, 0.0], ["Y", 0.01, 3.28, 0.01], ["Al", -2.8, -1.65, -0.54], ["Al", -2.79, 1.66, -0.54], ["Al", 1.36, -1.65, -2.58]], "0, not settled": [["N", 0.15, 1.44, 1.43], ["N", 1.47, -0.16, -1.41], ["N", -1.83, -0.11, -0.93], ["N", 0.14, -1.55, 1.36], ["Y", 0.02, 3.13, 0.06], ["Al", 1.31, 1.57, -2.39], ["Al", -1.32, -0.07, -2.86], ["Al", 3.14, -0.09, -0.43], ["Al", -2.76, 1.58, -0.45], ["Al", 1.86, 1.54, 2.19], ["Al", -1.32, 1.54, 2.56], ["N", 2.86, -0.07, 1.59], ["Al", 1.85, -1.66, 2.17], ["Al", -1.32, -1.67, 2.53], ["Al", -2.79, -1.74, -0.43], ["Y", 0.04, -3.32, 0.12]]}}}, "notes": {"on all the methods": ["Charges from +1 to −1 were calculated, in a supercell of 72 atoms whose images lie 9.8 Å apart. There, at one mean-value k-point, away from Γ, VASP relaxed 21 defect structures with PBEsol, and then, with r²SCAN, the best at each charge that the defect held. A relaxation stops, often at its first step in the second functional, once it is predicted to gain under 4 meV more in the first or 8 meV in the second (16 after its first step), and that gain is counted. One that runs out of steps may have up to 50 meV left. The size correction (after Kumagai and Oba) uses a static permittivity of 9.7 to 11.6 by axis. Of the structures in PBEsol, 8 began from random distortions, at charges of +1 and 0. Where PBEsol left other forms near the best there, the lowest few were relaxed in r²SCAN too. That stage found no clearly lower state that is counted. Afterwards the best structure was relaxed again in r²SCAN with another net moment: 2 μB at −1. Such starting structures were picked by the spins that a hybrid or a second code had found in a first pass, by close d orbitals, or by the next charge's new spin. That gave a lower state, in the first supercell by 0.08 eV at −1 (from 0 to 2 μB).", "Only the nearest neighbours are listed, so longer bonds may be left out.", "Every value leaves out spin–orbit coupling, which in r²SCAN hardly changes the host's gap. It is strong in the 5d shell of Hf, so any level or spin that involves that shell is less sure.", "The host was relaxed with its symmetry kept. On a coarser k-mesh that both codes took, VASP's gap with the supercell's PAW files differs from our DFT code's in HSE06 by −0.021 eV (−0.6%), and in DD-RSH-CAM by −0.032 eV (−0.8%).", "DD-RSH-CAM's share of exact exchange comes from the electronic permittivity in r²SCAN, and wasn't made self-consistent. Fitted to the screening in the random-phase approximation on r²SCAN's bands, its inverse range is 1.39 Å⁻¹.", "The search can still miss a lower structure. In 91 settled defects of a random sample, twelve further random starting structures at each charge that they held lowered the least energy at some Fermi level by over 0.1 eV in 11, in r²SCAN's first supercell. The median of those falls was 0.4 eV (17% of the gap), and the largest 1.9 eV. Counting unstable charges too, 27 of 424 states fell by over 0.1 eV. This record's values include no such further random structures.", "To scale any error here, 0.1 eV is 2.7% of this crystal's gap in HSE06. The tests and other runs of ours that the methods' notes cite mostly used earlier builds of the programs."], "on r²SCAN": ["Aligned by the mean electrostatic potential, HSE06's valence-band top lies 0.67 eV below r²SCAN's, and its conduction-band bottom 0.05 eV above r²SCAN's, whose gap is 2.99 eV with the supercell's settings. Unless it is said below, a deep level stays put while those edges move, so its depth changes by that edge's shift.", "With r²SCAN, VASP also relaxed the states that are stable or nearly so in a larger supercell, of 144 atoms whose images lie 12.4 Å apart, and corrected them likewise. That changed their energies by −0.01 eV at +1, −0.03 eV at 0 and −0.04 eV at 0 with the electron trapped. The results include those changes, while the structures and the relaxation that follows a capture are the first cell's. Any other charge takes the change of the nearest one that was repeated without a trapped carrier. Counting from the valence-band top, the first cell alone gave (+1/0) at 3.53 eV. Not all of that is settled.", "It isn't known whether the defect can turn negative.", "At a charge of +1, it has 4 N at 1.98 to 2.05 Å, where Y had 4 N at 2.12 to 2.21 Å. At a charge of 0 the defect has the localised electron. 30% of its orbital is on one Hf, with 25% on one Y nearby. The Hf's 4 bonds to N, of 1.98 to 2.05 Å, change by between −0.01 and +0.09 Å.", "These energies put the crystal 276 meV per atom above its competing phases of other formulas, so it is taken as level with them, which narrows the chemical potentials' range or fixes them.", "The following capture's numbers are only for information, and aren't settled, since the energy of one of its two charges isn't. At a charge of 0 the defect can capture a hole from the valence-band top, which frees 3.50 eV. The atoms then move, by 2.2 amu^½ Å in mass-weighted distance, and give 0.81 eV to phonons, so the emission peaks at 2.70 eV. Of that relaxation, 0.21 eV is the correction for the cell's size, mostly for the ions' polarisation beyond it. The motion and its forces are only those within the cell. By the forces that set off that motion, the phonons' mean energy is 67 meV, and so the Huang–Rhys factor is 12. That makes the band 0.55 eV wide at half its height in the cold, and 0.59 eV at 300 K. The two states' parabolas cross 2.3 eV up, which is the classical barrier to capture without light. Any error in HSE06's gap passes into these energies.", "Where Hf has a partly filled d or f shell, its levels are less sure, since r²SCAN misplaces such a shell.", "At a charge of 0 the electron is loosely trapped. In our tests such ones came out up to 1.1 eV deeper than in HSE06, so that charge's energy and levels aren't settled.", "These numbers aren't settled, and are only for information. With the Fermi level at the valence-band top, the formation energy came out at 0.21 eV at a charge of 0. A localised carrier's energy is from an orbital of the distorted cell without it, and moves with its band edge from r²SCAN to HSE06. Counted from the valence-band top, the runs put the level (+1/0) at 3.50 eV.", "N₂ is taken as no richer than at 1000 K and 1 bar, and all else is at 0 K. With the Fermi level less than 3.29 eV above the valence-band top its energy is below zero, so it would form until it had pushed the Fermi level back. No growth is in equilibrium with so unstable a crystal. ", "HSE06 often makes so wide a gap too narrow, by a few tenths of an eV or, in the widest, by over 2 eV, so levels may lie further from one edge or both than is given, and one just inside the true gap may be missed. The edges' error also passes into the formation energies of charged states, and of those with a shallow or localised carrier.", "The chemical potentials rest on energies at 0 K in r²SCAN, by our DFT code, of the elements, the host and any competing phases, each relaxed within its symmetry and searched for lower magnetic states in small cells. Those phases were picked from lists of known and predicted crystals by earlier calculations and learned potentials' estimates, so one may have been missed. Unmeasured cells that seem to be only the host with a little of the guest weren't counted.", "The formation energy depends only on the difference between the two chemical potentials, and other pairs may give the same.", "The potentials depend on a compound of which our lists have no measured structure. If it isn't really so stable, the defect would usually cost less."], "on HSE06": ["Our DFT code then relaxed the perfect cell and five of the defect's structures in HSE06, on the same lattice. The perfect cell's atoms moved by up to 0.01 Å, which gained 0.02 eV, and the defect's structures were given the same moves beforehand. The valence-band top and the gap of 3.73 eV are HSE06's by our DFT code for the crystal's own cell, whose atoms were relaxed likewise, but on a k-mesh and with its symmetry kept. That widened the gap by 0.02 eV.", "At each structure's end our DFT code searched for a lower electronic state, with the net spin free. The atoms were held in that search, so it can miss a state that is lower only once they have moved. At a charge of −1 the state that counts is that search's, with opposed moments and no net spin, and lies 0.12 eV below the state with two unpaired electrons from which the search began, which is part of its gain on relaxing.", "With r²SCAN, VASP also relaxed the states that are stable or nearly so in a larger supercell, of 144 atoms whose images lie 12.4 Å apart, and corrected them likewise. That changed their energies by −0.01 eV at +1 and −0.04 eV at 0. HSE06 wasn't run in that cell, and its energies at those charges are given the same changes. Any other charge takes the change of the nearest one that was repeated without a trapped carrier. Where its own electron is spread and not trapped, that state takes the change of the one without it.", "As the Fermi level rises through the gap, the defect's charge goes from +1 to 0. (+1/0) is shallow: no deeper state of its electron was found, and a hydrogen-like model with a calculated band mass of 0.29 free-electron masses binds it by roughly 0.037 eV. No negative state was found to be stable in the gap (but no starting structure put a second electron into the first one's distortion).", "Counting from the valence-band top, the study from r²SCAN's energies, in HSE06's gap of 3.71 eV on r²SCAN's structure, has (+1/0) at 3.50 eV. That study's energy at a charge of 0 isn't plain r²SCAN's, whose self-interaction tends to spread a carrier. The trapped electron's energy is taken from its orbital, as calculated in the same structure without that carrier. Not all of that study's levels are settled.", "At a charge of +1, it has 4 N at 1.99 to 2.06 Å, where Y had 4 N at 2.12 to 2.21 Å.", "The defect's own relaxation in HSE06 gained 0.02 eV at +1, 0.01 eV at 0 and 0.13 eV at −1.", "Where Hf has a partly filled d or f shell, its levels are less sure, since its starting structures and spins come from semilocal functionals, and a hybrid too can misplace such a shell.", "A shallow level's depth isn't the hybrid's own, since the model takes the mass and permittivity that the study in r²SCAN used. HSE06 often makes so wide a gap too narrow, by a few tenths of an eV or, in the widest, by over 2 eV, so levels may lie further from one edge or both than is given, and one just inside the true gap may be missed."], "on DD-RSH-CAM": ["Our DFT code then relaxed the perfect cell and five of the defect's structures in DD-RSH-CAM, on the same lattice. The perfect cell's atoms moved by up to 0.01 Å, which gained 0.03 eV, and the defect's structures were given the same moves beforehand. The valence-band top and the gap of 4.26 eV are DD-RSH-CAM's by our DFT code for the crystal's own cell, whose atoms were relaxed likewise, but on a k-mesh and with its symmetry kept. That widened the gap by 0.04 eV. DD-RSH-CAM's share of exact exchange falls from 100% at short range to 20% at long range, which is the inverse of the crystal's electronic permittivity, and is half way between at 0.3 Å.", "At each structure's end our DFT code searched for a lower electronic state, with the net spin free. The atoms were held in that search, so it can miss a state that is lower only once they have moved. At a charge of −1 the state that counts is that search's, with opposed moments and no net spin, and lies 0.14 eV below the state with two unpaired electrons from which the search began, which is part of its gain on relaxing.", "With r²SCAN, VASP also relaxed the states that are stable or nearly so in a larger supercell, of 144 atoms whose images lie 12.4 Å apart, and corrected them likewise. That changed their energies by −0.01 eV at +1 and −0.04 eV at 0. DD-RSH-CAM wasn't run in that cell, and its energies at those charges are given the same changes. Any other charge takes the change of the nearest one that was repeated without a trapped carrier. Where its own electron is spread and not trapped, that state takes the change of the one without it.", "As the Fermi level rises through the gap, the defect's charge goes from +1 to 0. (+1/0) lies 4.18 eV above the valence-band top and 0.08 eV below the conduction-band bottom. No negative state was found to be stable in the gap (but no starting structure put a second electron into the first one's distortion).", "Counting from the valence-band top, the study from r²SCAN's energies, in HSE06's gap of 3.7 eV, has (+1/0) at 3.50 eV. That puts (+1/0) 0.21 eV below HSE06's conduction-band bottom. That study's energy at a charge of 0 isn't plain r²SCAN's, whose self-interaction tends to spread a carrier. The trapped electron's energy is taken from its orbital, as calculated in the same structure without that carrier. Not all of that study's levels are settled.", "At a charge of +1, it has 4 N at 1.99 to 2.06 Å, where Y had 4 N at 2.12 to 2.21 Å. At a charge of 0, with one unpaired electron and 44% of the atoms' spin on one Hf and one Y, it has 4 N at 2.04 to 2.07 Å, where Y had 4 N at 2.12 to 2.21 Å.", "The defect's own relaxation in DD-RSH-CAM gained 0.03 eV at +1, 0.01 eV at 0 and 0.15 eV at −1.", "Where Hf has a partly filled d or f shell, its levels are less sure, since its starting structures and spins come from semilocal functionals, and a hybrid too can misplace such a shell."]}, "run_times": ["HSE06 single point, with a search for lower states, in our DFT code (72 atoms): 175 s on 8 vCPUs (AMD EPYC).", "HSE06 relaxation, with a search for lower states, in our DFT code, 6 runs (72 atoms): 117 to 1,887 s each on 8 vCPUs (AMD EPYC, Intel Xeon).", "HSE06 band edges of the host in our DFT code (8 atoms): 15 s on 16 vCPUs (AMD EPYC).", "HSE06 relaxation of the host's own cell in our DFT code (8 atoms): 34 s on 8 vCPUs (AMD EPYC).", "HSE06 band edges of the host in our DFT code (8 atoms): 35 s on 8 vCPUs (Intel Xeon).", "DD-RSH-CAM single point, with a search for lower states, in our DFT code (72 atoms): 261 s on 8 vCPUs (AMD EPYC).", "DD-RSH-CAM relaxation, with a search for lower states, in our DFT code, 6 runs (72 atoms): 179 to 2,997 s each on 8 vCPUs (AMD EPYC, Intel Xeon).", "DD-RSH-CAM band edges of the host in our DFT code (8 atoms): 25 s on 16 vCPUs (AMD EPYC).", "DD-RSH-CAM relaxation of the host's own cell in our DFT code (8 atoms): 42 s on 8 vCPUs (AMD EPYC).", "DD-RSH-CAM band edges of the host in our DFT code (8 atoms): 39 s on 8 vCPUs (AMD EPYC).", "HSE06 single point of a reference in our DFT code, 2 runs (2 atoms): 66 to 78 s each on 8 vCPUs (AMD EPYC, Intel Xeon).", "r²SCAN single point, with a search for lower states, in our DFT code, 3 runs (72 atoms): 29 to 100 s each on 8 vCPUs (AMD EPYC, Intel Xeon).", "r²SCAN single point of a reference in our DFT code, 2 runs (2 atoms): 10 to 11 s each on 8 vCPUs (AMD EPYC, Intel Xeon)."]}